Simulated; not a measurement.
{"formula": "Sc5Pt2Au", "space_group": "Pbam", "property": "relaxed structure and formation energy", "method": {"name": "r²SCAN", "program": "our DFT code", "known_error": "On alloys and other crystals with few anions or none in our tests, it missed measured formation enthalpies by 0.05 eV per atom and volumes by 1.5% on average. Its competing phases and elements may have used any of our builds. Put on one zero, their energies agreed within 0.13 meV per atom in nine of ten, but about one magnetic run in fifty ended in another state."}, "notes": ["A learned potential took the relaxation's first steps, and DFT finished it. No distortion of lower symmetry was looked for, except any that an order of spins or orbitals brings, so the crystal may be unstable against one.", "The values with spin–orbit coupling rest on a further run, with no atom moved. All the others leave it out. In our tests on six compounds, our DFT code and VASP differed by 0.01 eV per atom on average in the coupling's effect on the formation energy.", "The hull is built from a list of measured and predicted phases of these elements, in the same method. Most of those were relaxed by a learned potential and then loosely by DFT, which in a few left the potential's cell as it was.", "In our tests the cohesive energies of 22 transition metals missed by 0.4 eV per atom on average, and a compound carries its elements' errors in proportion.", "The states at the Fermi level are averaged over about 0.1 eV.", "A label such as Sc1 counts that element's sites, in the structure's order.", "The formation energy is relative to hcp Sc (ferromagnetic in r²SCAN, unlike the real metal; the moments lower that metal by about 40 meV per Sc atom), fcc Pt and fcc Au.", "Our list of phases has no other structure of this formula, so none was compared."], "structure": {"cell": {"a": 6.268, "b": 11.231, "c": 4.58}, "sites": [["Sc", "2a", 0, 0, 0], ["Sc", "4g", 0.1687, 0.2789, 0], ["Sc", "4h", 0.1718, 0.6061, 0.5], ["Pt", "4h", 0.0763, 0.8468, 0.5], ["Au", "2c", 0, 0.5, 0]], "relaxed_in": "r²SCAN", "before_relaxation": {"source": "a calculated one from the Alexandria database", "space_group": "Pbam", "cell": {"a": 6.261, "b": 11.249, "c": 4.619}, "sites": [["Sc", "2a", 0, 0, 0], ["Sc", "4g", 0.1672, 0.2772, 0], ["Sc", "4h", 0.1714, 0.607, 0.5], ["Pt", "4h", 0.0821, 0.8489, 0.5], ["Au", "2c", 0, 0.5, 0]]}}, "values": {"formation_energy_eV_per_atom": -0.904, "energy_above_hull_meV_per_atom": 97, "cohesive_energy_eV_per_atom": 5.27, "band_gap_eV": 0.0, "states_at_fermi_level_per_eV_per_atom": 0.98, "unenhanced_sommerfeld_coefficient_mJ_per_K2_per_mol_of_atoms": 2.31, "density_g_per_cm3": 8.36, "volume_Å3_per_atom": 20.15, "magnetic_order": "none", "formation_energy_with_spin_orbit_eV_per_atom": -0.915, "band_gap_with_spin_orbit_eV": 0.0, "states_at_fermi_level_with_spin_orbit_per_eV_per_atom": 0.89, "dimensions_of_bonding": 3, "is_polar": false, "nearest_neighbours_Å": {"Sc–Pt": 2.59, "Sc–Au": 2.7}, "neighbours": {"Sc1": "4 Pt at 2.90 Å, 2 Au at 3.13 Å and 8 Sc (2 at 3.24, 4 at 3.30 and 2 at 3.31 Å)", "Sc2": "1 Au at 2.70 Å, 4 Pt (2 at 2.90 and 2 at 3.10 Å) and 8 Sc at 3.16 to 3.39 Å", "Sc3": "3 Pt (1 at 2.59, 1 at 2.77 and 1 at 3.31 Å), 2 Au at 2.80 Å and 7 Sc at 3.16 to 3.39 Å", "Pt": "9 Sc at 2.59 to 3.31 Å", "Au": "8 Sc (2 at 2.70, 4 at 2.80 and 2 at 3.13 Å) [cube]"}, "shortest_distances_of_other_pairs_Å": {"Pt–Pt": 3.57, "Pt–Au": 3.91}, "lowest_mixture_of_other_formulas": [{"formula": "Sc2Pt", "space_group": "Pnma", "share_of_atoms": 0.75, "formation_energy_eV_per_atom": -1.047, "structure_is_from": "the Materials Project"}, {"formula": "ScAu", "space_group": "Cmcm", "share_of_atoms": 0.25, "formation_energy_eV_per_atom": -0.86, "structure_is_by_analogy": true}], "energy_above_that_mixture_meV_per_atom": 97}, "notes_on_the_results": {"notes": ["The ScAu in the mixture lies 5 meV per atom below a measured form, which is in space group Pm-3m (COD 1510291).", "No lower state came from starting with parallel or opposed spins."]}, "run_times": {"relaxation_and_ground_state": ["The learned potential PET-MAD, first guess at the structure, which DFT may not use (16 atoms): 9 s on 4 vCPUs (Intel Xeon).", "Our DFT code, r²SCAN single point, 2 runs (16 atoms): 17 s (96 k-points, light settings) and 26 s (36 k-points, spin-polarised) on 4 vCPUs (Intel Xeon).", "Our DFT code, r²SCAN single point, 20 runs (16 atoms): from 11 s to 60 s (both of those: 96 k-points, spin-polarised, light settings) on 16 vCPUs, summing to 8.2 min.", "Our DFT code, r²SCAN relaxation (16 atoms, 120 k-points, 6 steps): 28 s on 16 vCPUs (Intel Xeon).", "Our DFT code, r²SCAN single point with band energies (16 atoms, 140 k-points, bands at 150 k-points): 20 s on 16 vCPUs (Intel Xeon).", "Our DFT code, r²SCAN single point with density of states (16 atoms, 64 k-points, 512-point k-mesh for the density of states): 19 s on 16 vCPUs (Intel Xeon).", "Our DFT code, r²SCAN+SOC single point with density of states (16 atoms, 64 k-points, 512-point k-mesh for the density of states): 94 s on 16 vCPUs (Intel Xeon).", "Together these used 3.0 vCPU-hours."]}}